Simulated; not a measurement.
{"formula": "CuCoAlO4", "space_group": "P4_122", "property": "relaxed structure and formation energy", "method": {"name": "r²SCAN+U (U = 2.3 eV on Co)", "program": "dft", "known_error": "On oxides and halides with a U in our tests, it missed measured formation enthalpies by 0.03 eV per atom and volumes by 1% on average. Its competing phases and elements may have used any of our builds. Put on one zero, their energies agreed within 0.13 meV per atom in nine of ten, but about one magnetic run in fifty ended in another state."}, "notes": ["A learned potential took the relaxation's first steps, and DFT finished it. No distortion of lower symmetry was looked for, except any that an order of spins or orbitals brings, so the crystal may be unstable against one.", "The hull is built from a list of measured and predicted phases of these elements, in the same method. Most of those were relaxed by a learned potential and then loosely by DFT, which in a few left the potential's cell as it was.", "The energies of the metals with a U, and of O₂, F₂ and Cl₂, each have a shift that is fitted to measured formation enthalpies.", "A label such as O1 counts that element's sites, in the structure's order.", "The formation energy is relative to fcc Cu, Co's fitted energy, fcc Al and O₂'s fitted energy.", "Our list of phases has no other structure of this formula, so none was compared.", "r²SCAN binds monovalent Cu in oxides too weakly against divalent Cu and the metal, by about 0.1 eV for each Cu atom in our test against measurement. So it makes Cu₂O unstable against CuO and Cu, though the real one is stable.", "r²SCAN+U can choose the wrong magnetic order, or give one to a crystal that really has none."], "caution": "Some of these results are doubtful; see the notes after them.", "values": {"formation_energy_eV_per_atom": -1.844, "energy_above_hull_meV_per_atom": 52, "band_gap_eV": 0.0, "states_at_fermi_level_per_eV_per_atom": 0.08, "unenhanced_sommerfeld_coefficient_mJ_per_K2_per_mol_of_atoms": 0.18, "density_g_per_cm3": 5.43, "volume_Å3_per_atom": 9.33, "magnetic_order": "ferromagnetic", "kind_of_order_is_decided_in_this_method": true, "net_moment_μB_per_formula_unit": 1.0, "dimensions_of_bonding": 3, "is_polar": false, "nearest_neighbours_Å": {"Al–O": 1.89, "Co–O": 1.9, "Cu–O": 1.94}, "neighbours": {"Cu": "4 O at 1.94 Å [CuO₄ tetrahedron, angles 105 to 113°]", "Co": "6 O (2 at 1.90, 2 at 1.92 and 2 at 1.94 Å) [CoO₆ octahedron, angles 82 to 99°]", "Al": "6 O (2 at 1.89, 2 at 1.90 and 2 at 1.91 Å) [AlO₆ octahedron, angles 82 to 97°]", "O1": "2 Co at 1.90 and 1.92 Å, 1 Al at 1.91 Å and 1 Cu at 1.94 Å", "O2": "2 Al at 1.89 and 1.90 Å, 1 Cu at 1.94 Å and 1 Co at 1.94 Å"}, "shortest_distances_of_other_pairs_Å": {"Co–Al": 2.82, "Al–Al": 2.86, "Co–Co": 2.88, "Cu–Co": 3.3, "Cu–Al": 3.32, "Cu–Cu": 3.47}, "lowest_mixture_of_other_formulas": [{"formula": "Al2O3", "space_group": "R-3c", "share_of_atoms": 0.357, "formation_energy_eV_per_atom": -3.397, "structure_is_from": "the Materials Project"}, {"formula": "Co3O4", "space_group": "Fd-3m", "share_of_atoms": 0.333, "formation_energy_eV_per_atom": -1.309, "structure_is_from": "the Materials Project"}, {"formula": "Cu3O4", "space_group": "P2_1/c", "share_of_atoms": 0.167, "formation_energy_eV_per_atom": -0.753, "structure_is_by_analogy": true}, {"formula": "CuO", "space_group": "C2/c", "share_of_atoms": 0.143, "formation_energy_eV_per_atom": -0.845, "structure_is_from": "the Materials Project"}], "energy_above_that_mixture_meV_per_atom": 52}, "structure": {"cell": {"a": 5.631, "c": 8.239}, "sites": [["Cu", "4c", 0.248, 0.248, 0.375], ["Co", "4a", 0, 0.2533, 0], ["Al", "4b", 0.5, 0.2517, 0], ["O", "8d", 0.0261, 0.2487, 0.7679], ["O", "8d", 0.2566, 0.4809, 0.9806]], "relaxed_in": "r²SCAN+U (U = 2.3 eV on Co)", "before_relaxation": {"source": "a calculated one from the Open Quantum Materials Database", "space_group": "P4_122", "cell": {"a": 5.627, "c": 8.247}, "sites": [["Cu", "4c", 0.2427, 0.2427, 0.375], ["Co", "4a", 0, 0.2512, 0], ["Al", "4b", 0.5, 0.2521, 0], ["O", "8d", 0.0239, 0.2569, 0.7688], ["O", "8d", 0.2492, 0.4811, 0.982]]}}, "notes_on_the_results": {"notes": ["One compound that might be among its lowest competing phases, Cu₅Co₁₉O₃₂ (structure by analogy, space group R3m, with 56 atoms in its primitive cell), went uncalculated, so the energy above the hull may be too low.", "The states at the Fermi level are averaged over about 0.1 eV. Its bands overlap so little that this average may be what gives it most of them, so they and the Sommerfeld coefficient are only rough.", "Through its 4 O, Cu shares corners with 6 Co and 6 Al. Through its 6 O, Co shares edges with 2 Co and 4 Al, and corners with 6 Cu. Through its 6 O, Al shares edges with 4 Co and 2 Al, and corners with 6 Cu.", "Occupations of the d shells' natural orbitals, out of 1 for each spin, with U = 2.3 eV on Co: Co, majority 1.00 × 2, 0.99, 0.33 × 2 and minority 0.99 × 2, 0.97, 0.35, 0.34.", "Any gap is under 0.05 eV, as the valence and conduction bands touch or nearly do. They are at most 0.02 eV apart.", "The crystal comes out as a metal with its U, which suits insulators: a U favours moments, and an order of charges or orbitals that would open a gap can be missed."]}, "run_times": {"relaxation_and_ground_state": ["The learned potential PET-OMat, first guess at the structure, which DFT may not use (28 atoms): 12 s on 4 vCPUs (AMD EPYC).", "r²SCAN+U single point, 4 runs (28 atoms, spin-polarised): from 86 s to 6.7 min (both of those: 36 k-points) on 4 vCPUs, summing to 14 min.", "r²SCAN+U single point, 7 runs (spin-polarised): from 85 s to 62 min (both of those: 56 atoms, 36 k-points, light settings) on 16 vCPUs (AMD EPYC), summing to 2.8 h.", "r²SCAN+U single point (56 atoms, 200 k-points, spin-polarised): 3.7 h on 32 vCPUs (Intel Xeon).", "r²SCAN+U relaxation, 11 runs (spin-polarised): from 67 s (56 atoms, 36 k-points, 2 steps) to 12 min (28 atoms, 150 k-points, 21 steps) on 16 vCPUs, summing to 59 min.", "r²SCAN+U single point, 7 runs (28 atoms): from 19 s (72 k-points, light settings) to 1.7 min (64 k-points, spin-polarised, light settings) on 4 vCPUs (AMD EPYC), summing to 7.7 min.", "r²SCAN+U single point, 9 runs (spin-polarised): from 17 s (28 atoms, 96 k-points, light settings) to 66 s (56 atoms, 32 k-points, light settings) on 16 vCPUs (AMD EPYC), summing to 6.9 min.", "r²SCAN+U search for the lowest filling of the orbitals (28 atoms, 8 k-points, spin-polarised, light settings): 9.2 min on 4 vCPUs (AMD EPYC).", "r²SCAN+U single point, with its SCF unconverged (28 atoms, 36 k-points, spin-polarised): 5.0 min on 4 vCPUs (AMD EPYC).", "r²SCAN+U single point, with its SCF unconverged (56 atoms, 200 k-points, spin-polarised): 28 min on 32 vCPUs (Intel Xeon).", "r²SCAN+U relaxation, with its SCF unconverged (56 atoms, 80 k-points, spin-polarised): 12 min on 16 vCPUs (AMD EPYC).", "r²SCAN+U relaxation, unfinished (56 atoms, 80 k-points, spin-polarised): 5.0 h on 32 vCPUs (AMD EPYC).", "r²SCAN+U relaxation (28 atoms, 150 k-points, spin-polarised, 15 steps): 37 min on 16 vCPUs (AMD EPYC).", "r²SCAN+U single point with band energies, 5 runs (28 atoms, 384 k-points, spin-polarised): from 43 s (bands at 7 k-points) to 2.1 min (bands at 290 k-points) on 16 vCPUs (AMD EPYC), summing to 5.3 min.", "Together these used 372 vCPU-hours."]}}